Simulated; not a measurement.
{"step": "As–H + H₂O → As–OH + H₂", "site": "a dangling bond on As, backed by one Al, one Ga and one In", "place": "1.1 Å into the In₀.₅Ga₀.₅As from interface 1, the upper As-terminated (001) face of In₀.₅Ga₀.₅As under Al₂O₃", "stack": "Al₂O₃ on As-terminated In₀.₅Ga₀.₅As(001)", "series": ["a molecule that takes the H off one passivated site (at H106, a dangling bond on As, backed by one Al, one Ga and one In) in a stack of Al₂O₃ on As-terminated In₀.₅Ga₀.₅As(001), by the molecule", "water at one passivated site (at H106, a dangling bond on As, backed by one Al, one Ga and one In) in a stack of Al₂O₃ on As-terminated In₀.₅Ga₀.₅As(001), by the passivant", "the step X–H + H₂O → X–OH + H₂ (X is the site's own atom), at the dangling bonds in a stack of Al₂O₃ on As-terminated In₀.₅Ga₀.₅As(001)"], "model": "The clean cell has 247 atoms and is 11.8 × 11.7 Å in the plane. It repeats 20 Å of In₀.₅Ga₀.₅As and 12 Å of amorphous Al₂O₃, with no vacuum. The cell is a periodic stack of 20 Å of In₀.₅Ga₀.₅As(001), at its own r²SCAN lattice in the plane, and 12 Å of amorphous Al₂O₃, of about 3.2 g/cm³. The alloy is ordered, with In and Ga in alternate planes that are normal to the interface. The channel's two faces have 13 As–Al and 4 As–H bonds, and 4 As–As between their own atoms. The film has just enough oxygen to close every shell. The learned potentials NEP89 and PET-MAD melted the film and cooled it over about 110 ps, with restraints that kept the faces' chosen bonds, the layers and a small dipole, and kept it from crystallising. It was chosen from several such quenches for a clean gap and a weak field in the channel, in r²SCAN. r²SCAN made and undid 12 defects in it, to let it settle, and relaxed its atoms and its period. A real interface has many local structures, and this is only one model. Its faces' As was allowed to bond to the film's metal but not to O, which sets a large dipole. Seven As atoms there are threefold. In HSE06 the film's bands, and probably its defects' levels with them, lie 1.7 eV lower against the channel than on a cation-terminated (001) face, and the barrier for electrons is 1.1 eV in place of 2.8. Measured barriers are nearer the latter.", "method": "Plane-wave PAW DFT in our DFT code, with waves that fade out about a cutoff of 510 eV and end at 561, the one k-point (¼, ¼, ¼) and 0.01 eV of Gaussian smearing. A model of springs sketched routes for this step, with its possible partners and the sides from which they meet. A learned potential followed those, and proposed 4 routes. The meta-GGA r²SCAN took a single point at each one's top, and relaxed the ends of each, with all atoms free in a fixed lattice. It ran a climbing-image nudged elastic band of five inner images on 2 of them, and the one with about the lowest top is given, with a preference for the named bonds and for low ends. The screened hybrid HSE06 then relaxed that route's ends and band again. The values in the double range-separated hybrid HISS are single points on HSE06's structures. The values in r²SCAN+rVV10 and the GGA RPBE are single points on r²SCAN's structures. The periodic images of each stage's fitted dipole are removed by this study's own model of layered dielectrics. Every functional's start, top and end were solved with a search for lower electronic states. This is one step at one site of one model, and another mechanism can be lower. The energies have no vibrations, tunnelling or temperature.", "known_errors": "Against 10 measured activation energies of H₂'s reaction with dangling bonds and of the H's loss, with zero-point terms, HSE06 was 0.35 eV off on average (16% of their size). That missed our marks, but beat predicting no change between like cases. The others' mean misses were: HISS 0.36 eV (17%), r²SCAN 0.39 eV (18%). At the Si and Ge of a channel, its barriers counted from H₂ in the gas were on average 0.33 eV too low (21%), and its energies to free an H atom 0.48 eV too high (18%). Some of the measured barriers count from H₂ dissolved in the oxide, which could move that first error by 0.1 eV (6%) either way. Those are all in Si, SiGe, SiC or SiO₂, and no other material's, passivant's or step's energy was checked. In 162 cases drawn at random, a wider search from another seed found a top over 0.1 eV lower in r²SCAN for 11, by up to 1.05 eV (65% of its barrier). In 124 cases, VASP's r²SCAN barrier on the same structures differed by 0.01 eV on average (0.9%).", "notes": ["In HSE06 and r²SCAN the program warned that an end may lie above its minimum, which would make the barrier from it too low.", "In HSE06 and r²SCAN an atom over 5 Å away moves by over 0.4 Å between the ends, so the energies may include a change in the stack itself.", "In HSE06 the path passes a well of at least 0.36 eV, so it is more than one step, and only one of its tops was climbed.", "In HSE06 the path dips at least 0.36 eV under its end on that side of the top, so the barrier from that dip is higher.", "In r²SCAN the path passes a well of at least 1.49 eV, so it is more than one step, and only one of its tops was climbed.", "In r²SCAN the path dips at least 1.49 eV under its end on that side of the top, so the barrier from that dip is higher."], "conventions": "The reaction energy is the end's less the start's. Each is this route's own local minimum, with the reactants or the products side by side, and their lowest form can lie well under it. Atoms keep their numbers in the clean stack, but for added ones and the site's own H, which follow those, and z runs across the layers. Each near atom is given in one periodic image, so a bond may cross the cell's edge. An IAO charge is an atom's charge in our DFT code's intrinsic atomic orbitals.", "bonds_in_HSE06": {"broken": ["As101–H248", "Al166–O209", "Al225–O249", "O249–H251"], "formed": ["As101–O249", "Al155–O164", "Al184–O214", "H248–H251"]}, "barrier_eV": {"HSE06": 1.74, "HISS": 1.85, "r²SCAN": 1.78, "r²SCAN+rVV10": 1.78, "RPBE": 1.47}, "reverse_barrier_eV": {"HSE06": 0.53, "HISS": 0.54, "r²SCAN": 0.6, "r²SCAN+rVV10": 0.61, "RPBE": 0.49}, "reaction_energy_eV": {"HSE06": 1.21, "HISS": 1.31, "r²SCAN": 1.18, "r²SCAN+rVV10": 1.17, "RPBE": 0.98}, "eV over the neutral passivated site alone and H₂O in the gas": {"start": {"HSE06": 0.28, "HISS": 0.16, "r²SCAN": 0.04, "r²SCAN+rVV10": -0.17, "RPBE": 0.93}, "top": {"HSE06": 2.02, "HISS": 2.02, "r²SCAN": 1.82, "r²SCAN+rVV10": 1.61, "RPBE": 2.4}, "end": {"HSE06": 1.49, "HISS": 1.47, "r²SCAN": 1.22, "r²SCAN+rVV10": 1.0, "RPBE": 1.91}}, "agreement_of_the_functionals": {"spread_of_the_barrier": "0.38 eV, or 22% of HSE06's barrier", "all_give_the_reaction_energy_one_sign": true}, "paths": {"HSE06": {"distance_along_it_angstrom": [0.0, 2.23, 4.38, 6.52, 9.09, 10.31, 12.54], "uncorrected_energy_eV": [0.0, 0.81, 1.74, 1.57, 0.84, 1.05, 1.21], "lengths_angstrom": {"As101–H248": [1.55, 1.53, 2.29, 2.66, 4.32, 4.26, 3.21], "As101–O249": [3.17, 3.19, 3.55, 3.17, 2.84, 2.63, 1.84], "Al155–O164": [2.94, 2.64, 2.77, 2.92, 3.29, 2.9, 2.03], "Al166–O209": [2.29, 2.6, 2.49, 2.33, 2.11, 2.35, 2.89], "Al184–O214": [2.6, 2.55, 2.77, 2.78, 2.78, 2.68, 2.21], "Al225–O249": [1.89, 2.52, 3.07, 3.43, 3.08, 3.07, 3.48], "H248–H251": [2.89, 1.87, 2.56, 2.37, 2.15, 1.9, 0.75], "O249–H251": [0.97, 0.97, 0.96, 0.96, 0.97, 0.97, 1.89]}}, "r²SCAN": {"distance_along_it_angstrom": [0.0, 2.01, 3.94, 6.74, 8.99, 12.23, 14.36], "uncorrected_energy_eV": [0.0, 0.7, 1.78, 1.4, -0.32, 1.1, 1.18], "lengths_angstrom": {"As101–H248": [1.55, 1.54, 2.28, 2.73, 3.82, 4.27, 3.21], "As101–O249": [3.18, 3.26, 3.65, 3.61, 3.56, 2.63, 1.86], "Al155–O164": [2.94, 2.79, 2.78, 3.16, 3.32, 2.84, 2.03], "Al166–O209": [2.23, 2.31, 2.31, 2.11, 2.05, 2.36, 2.86], "Al184–O214": [2.62, 2.67, 2.79, 2.82, 2.85, 2.68, 2.22], "Al225–O249": [1.89, 2.21, 3.15, 3.44, 3.14, 3.06, 3.49], "H248–H251": [2.87, 1.87, 1.74, 2.17, 2.93, 1.79, 0.75], "O249–H251": [0.98, 0.98, 0.96, 0.97, 0.97, 0.97, 1.9]}}}, "hydrogen's_vibrations_in_r²SCAN": {"moving_atoms_with_all_others_held": ["H248", "H251"], "harmonic_modes_per_cm": {"start": [452, 535, 926, 1119, 1966, 3368], "top": [237, 578, 868, 996, 1714, 3610], "end": [317, 484, 521, 668, 741, 4185]}, "note": "The top's unstable mode needs atoms that are held here, so it isn't among these, and the top's zero-point term keeps a mode too many.", "zero_point_energy_to_add_eV": {"barrier": {"H": -0.022, "D": -0.016}, "reverse_barrier": {"H": 0.068, "D": 0.048}, "reaction_energy": {"H": -0.09, "D": -0.064}}}, "rates": {"about": "Estimates as (kT/h) exp(−barrier/kT), with any zero-point term above, and with no entropy or tunnelling. They are for atoms that already lie as at that end, so the supply of a reactant isn't in them. A barrier under 0.15 eV has none, nor has a path with no top between its ends, or an end that is held or that lies over a dip. The isotope ratio is from the harmonic partition functions of the modes above. An error of 0.1 eV is a factor of 18 at 125 °C, and of 6 at 400 °C.", "forward at 125 °C": {"log10_per_second": {"HSE06": -8.8, "HISS": -10.2, "r²SCAN": -9.3, "r²SCAN+rVV10": -9.3, "RPBE": -5.4}, "spread_in_decades": 4.8, "rate_over_that_with_D_for_every_moving_H": 1.1}, "forward at 400 °C": {"log10_per_second": {"HSE06": 0.3, "HISS": -0.5, "r²SCAN": 0.0, "r²SCAN+rVV10": 0.0, "RPBE": 2.3}, "spread_in_decades": 2.8, "rate_over_that_with_D_for_every_moving_H": 1.0}}, "electrons_in_HSE06": {"gap of In₀.₅Ga₀.₅As, eV": 0.52, "start": {"iao_charges": {"H248": -0.05, "O249": -0.63, "H250": 0.39, "H251": 0.38, "As101": -0.11}}, "top": {"iao_charges": {"H248": -0.22, "O249": -0.71, "H250": 0.37, "H251": 0.37, "As101": -0.08}}, "end": {"iao_charges": {"H248": -0.01, "O249": -0.78, "H250": 0.36, "H251": 0.05, "As101": 0.26}}}, "ends_in_HSE06": {"start": [{"atom": "H248", "bonds_angstrom": {"As101": 1.548}}, {"atom": "O249", "bonds_angstrom": {"H251": 0.973, "H250": 0.976, "Al225": 1.886}, "bond_angles_degrees": [109.4, 112.9, 121.2]}, {"atom": "H250", "bonds_angstrom": {"O249": 0.976}}, {"atom": "H251", "bonds_angstrom": {"O249": 0.973}}, {"atom": "As101", "bonds_angstrom": {"H248": 1.548, "Ga94": 2.46, "Al236": 2.48, "In93": 2.783}, "bond_angles_degrees": [76.1, 90.3, 98.4, 116.4, 117.6, 125.9]}], "end": [{"atom": "H248", "bonds_angstrom": {"H251": 0.755}}, {"atom": "O249", "bonds_angstrom": {"H250": 0.986, "As101": 1.843}, "bond_angles_degrees": [110.4]}, {"atom": "H250", "bonds_angstrom": {"O249": 0.986}}, {"atom": "H251", "bonds_angstrom": {"H248": 0.755}}, {"atom": "As101", "bonds_angstrom": {"O249": 1.843, "Ga94": 2.454, "Al236": 2.487, "In93": 2.716}, "bond_angles_degrees": [81.2, 96.9, 97.1, 117.8, 118.4, 123.4]}]}, "near_atoms_in_HSE06_angstrom": {"start": {"H251": [-1.43, -1.59, 1.33], "O249": [-0.6, -1.24, 1.69], "H250": [-0.33, -0.45, 1.18], "As86": [1.42, 1.47, -1.62], "H248": [-0.12, 0.95, 0.89], "As87": [-1.23, -1.42, -1.87], "Ga96": [0.16, -3.0, -0.52], "Ga94": [0.03, 3.19, -0.35], "In93": [-3.04, -0.08, -0.46], "In89": [3.07, -0.17, -0.2], "As104": [2.02, -2.28, 1.07], "O247": [1.06, -0.11, 3.13], "As101": [-1.45, 1.72, 0.95], "Al225": [-0.36, -1.03, 3.55], "Al236": [-1.27, 1.88, 3.41], "As103": [-2.12, -3.75, 0.76], "Al223": [1.71, 1.31, 3.7], "O145": [-1.84, -2.12, 3.65], "O116": [0.38, 2.52, 3.73], "As100": [-4.0, -2.05, 1.04], "O220": [-1.53, 0.25, 4.07], "O186": [3.16, 2.13, 3.11], "Al117": [-3.04, -0.84, 3.99], "Al171": [-1.84, -3.84, 3.22], "O148": [-2.68, 2.84, 3.99], "As98": [-4.15, 3.64, 0.93], "Al155": [1.04, -0.45, 6.14], "O214": [-5.94, 2.53, 3.72], "O164": [0.27, -2.48, 8.13], "Al184": [-5.98, 3.37, 6.18], "Al166": [1.21, 4.6, 8.26], "O209": [0.92, -5.07, 9.17]}, "top, those over 0.1 Å from the start": {"H251": [0.0, 0.0, 0.0], "O249": [-0.16, -0.62, 0.72], "H250": [0.38, -0.29, 1.47], "As86": [1.29, 1.41, -1.58], "H248": [-1.02, 0.71, 2.24], "As87": [-1.38, -1.39, -1.95], "Ga96": [0.08, -2.85, -0.51], "Ga94": [-0.29, 3.01, -0.27], "In93": [-3.07, -0.03, -0.37], "O247": [1.06, -0.22, 3.08], "As101": [-2.3, 2.19, 1.06], "Al225": [-0.36, -0.93, 3.77], "Al236": [-1.3, 1.72, 3.47], "As103": [-2.1, -3.62, 0.74], "O145": [-1.73, -2.02, 3.45], "O116": [0.37, 2.41, 3.78], "O220": [-1.51, 0.21, 4.52], "Al117": [-2.97, -0.85, 4.07], "Al171": [-1.76, -3.8, 3.15], "O148": [-2.66, 2.78, 4.08], "As98": [-4.21, 3.82, 0.65], "Al155": [1.1, -0.54, 6.27], "O214": [-5.85, 2.47, 3.64], "Al166": [1.26, 4.48, 8.21]}, "end, those over 0.1 Å from the start": {"H251": [-0.72, -0.98, 1.32], "O249": [0.18, 0.59, 0.75], "H250": [0.52, 0.31, 1.63], "H248": [-1.16, -1.52, 1.6], "Ga96": [0.11, -2.9, -0.5], "As104": [1.96, -2.18, 1.08], "O247": [0.89, -0.19, 3.06], "As101": [-1.34, 1.61, 0.93], "Al225": [-0.43, -1.04, 3.76], "Al223": [1.7, 1.12, 3.8], "O116": [0.41, 2.39, 3.77], "O220": [-1.64, 0.22, 4.07], "O186": [3.12, 2.02, 3.21], "Al117": [-3.16, -0.9, 3.84], "Al155": [1.0, -0.85, 6.48], "O214": [-5.98, 2.55, 3.9], "O164": [0.31, -2.26, 7.76], "Al184": [-6.02, 3.26, 5.99], "Al166": [1.23, 4.36, 8.14], "O209": [0.85, -4.72, 9.19]}}, "other_routes_in_r²SCAN": ["Its top lies 1.58 eV under the given one's, and in it As98–As101 also forms and As101–O249 doesn't change as named."], "run_times": ["r²SCAN relaxation in our DFT code (247 atoms): 162 s on 16 vCPUs (AMD EPYC).", "r²SCAN single point with a search for lower states in our DFT code, 4 runs (247 to 250 atoms): 105 to 117 s each on 32 vCPUs (AMD EPYC).", "sketches of the reaction's routes from a model of springs: 4 s on 2 vCPUs (AMD EPYC).", "searches for saddles and their ends with a learned potential, and not DFT (250 atoms): 85 s on one shared H100.", "r²SCAN single point in our DFT code, 4 runs (250 atoms): 85 to 216 s each on 16 vCPUs (Intel Xeon).", "r²SCAN relaxation of a reaction's end in our DFT code, 10 runs (250 atoms): 180 to 920 s each on 16 vCPUs (AMD EPYC, Intel Xeon).", "r²SCAN elastic band in our DFT code, 2 runs (250 atoms): 1,174 to 2,495 s each on 32 vCPUs (AMD EPYC 9755, Intel Xeon).", "HSE06 relaxation in our DFT code (247 atoms): 280 s on 32 vCPUs (AMD EPYC).", "HSE06 single point with a search for lower states in our DFT code (247 atoms): 54 s on one H200.", "HSE06 relaxation of a reaction's end in our DFT code, 2 runs (250 atoms): 403 to 427 s each on 32 vCPUs (AMD EPYC, Intel Xeon).", "HSE06 elastic band in our DFT code (250 atoms): 376 s on one H100.", "HSE06 single point with a search for lower states in our DFT code, 3 runs (250 atoms): 55 to 58 s each on one H100.", "HISS single point with a search for lower states in our DFT code, 3 runs (250 atoms): 67 to 88 s each on one H100.", "HISS single point with a search for lower states in our DFT code (247 atoms): 81 s on one H200.", "RPBE single point with a search for lower states in our DFT code, 4 runs (247 to 250 atoms): 78 to 98 s each on 32 vCPUs (AMD EPYC).", "r²SCAN+rVV10 single point with a search for lower states in our DFT code, 4 runs (247 to 250 atoms): 88 to 312 s each on 32 vCPUs (AMD EPYC, Intel Xeon).", "r²SCAN displacements of hydrogen in our DFT code, 3 runs (250 atoms): 882 to 1,014 s each on 16 vCPUs (AMD EPYC, Intel Xeon)."]}